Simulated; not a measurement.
{"formula": "Ta3AlB8", "space_group": "P6/mmm", "property": "optical response and colour of a metal", "method": {"name": "r²SCAN", "program": "dft", "known_error": "In our tests on 21 metals, its reflectance near 633 nm missed the measured one by 4 percentage points in the median, but by 19 to 28 in copper, TiN and AuAl₂, and in an earlier test by 38 in VN."}, "notes": ["The spectrum is that of independent particles, without local fields or spin–orbit coupling. The free electrons' damping isn't calculated, but taken as 0.1 eV. The transitions between bands are smeared by 0.1 eV, and their lifetimes, which would smooth peaks and dips, are left out.", "A reflectance is a flat surface's at normal incidence, and the colour is that of its mirror reflection in daylight. They and ε are means over polarisations. The film is free-standing and has that mean ε, and the sunlight is AM1.5G. The sphere is far smaller than the wavelength, and a value for a range is a mean over photon energy.", "The lowest plasmon is taken as the first energy at which ε₁ rises through zero with an ε₂ under 2, or under 5 if that zero is sharp."], "values": {"unscreened_plasma_energy_of_free_electrons_eV": 5.99, "least_unscreened_plasma_energy_over_polarisations_eV": 4.99, "polarisation_of_plasmon_and_onset": "across c", "lowest_plasmon_eV": null, "interband_onset_eV": null, "reflectance_percent": {"450 nm": 50, "550 nm": 57, "633 nm": 62, "650 nm": 62}, "permittivity_at_633_nm": {"ε1": -6.1, "ε2": 23}, "interband_ε2": {"0.5 eV": 74, "0.75 eV": 48, "1 eV": 35, "1.25 eV": 26, "1.5 eV": 30, "2 eV": 22, "3 eV": 14, "5 eV": 9.6}, "plasmonic_quality_−ε1/ε2_at_633_nm": 0.26, "colour_CIELAB": {"L*": 80, "a*": 3, "b*": 7, "C*": 7}, "sunlight_absorbed_by_an_opaque_piece_percent": 36, "daylight_through_a_10_nm_film_percent": 23, "width_of_hyperbolic_range_eV": 0.0, "absorption_of_a_small_sphere_in_water_um2_per_um3": {"400 to 700 nm": 15, "700 to 1350 nm": 4.4}, "mean_interband_ε2_from_800_to_2500_nm": 39}, "structure": {"cell": {"a": 3.044, "c": 13.462}, "sites": [["Ta", "1a", 0, 0, 0], ["Ta", "2e", 0, 0, 0.2455], ["Al", "1b", 0, 0, 0.5], ["B", "4h", "1/3", "2/3", 0.1242], ["B", "4h", "1/3", "2/3", 0.3794]], "relaxed_in": "r²SCAN", "starting_structure": "a calculated one from the Materials Project"}, "ground_state": {"method": "r²SCAN", "program": "dft", "energy_above_hull_meV_per_atom": 87, "magnetic_order": "none"}, "notes_on_the_results": {"notes": ["The free electrons' plasma energy is 5.99 eV (6.4 across c and 5.0 along c). The plasmon is given for light polarised across c, where the crystal conducts best. That polarisation's ε₁ first rises through zero at 2.67 eV, but with an ε₂ of 12 that is too damped to count as a plasmon. That polarisation has no plasmon up to 23 eV.", "For light polarised across c, the ε₂ of the transitions between bands is already over 1 at 0.3 eV, the lowest energy that is looked at, so no onset is given.", "At 633 nm, depending on the polarisation, it reflects 61% across c and 63% along c, a contrast of 2 points.", "The absorption of a small sphere of it in water has no strong, clear peak between 0.5 and 5 eV, but rises to 43 μm² per μm³ by 5 eV. The sphere's plasmon needs ε₁ near −3.5 and a small ε₂.", "From 2.68 eV to 3.45 eV, ε₁ is negative for one polarisation and positive for another, and that is the widest of several such stretches. But to count as hyperbolic it has to be larger in size than ε₂ in both, and no such range is 0.05 eV wide. Within that stretch it comes nearest at 3.04 eV, where ε is 3.5 + 13i across c and −12 + 14i along c."]}, "run_times": {"this_property": ["r²SCAN single point with independent-particle optics (12 atoms, 784 k-points, 54 empty bands, k·p interpolation between the k-points): 4.8 min on 4 vCPUs (AMD EPYC)."]}}